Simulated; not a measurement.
{"material": "amorphous Hf₅₄Ti₂₄Zr₂₂ oxide", "nominal_atomic_percent": {"Hf": 18.0, "O": 66.67, "Ti": 8.0, "Zr": 7.33}, "how_its_cells_were_made": "The learned potential PET-MAD-S 1.6 cooled 6 melts of about 100 atoms (starting temperature 4200 to 4500 K) at 91 to 99 K/ps, with its pressure corrected to DFT's, to 45% of their starting temperature, and then to 300 K in a few ps. VASP, in r²SCAN+rVV10 without spin, then relaxed each glass's atoms and volume at 0 K. Springs kept the hot anions from pairing. So fast a quench leaves more disorder than a real glass has, and the composition may really crystallise or unmix.", "cell": "Number 6 of 6. One cell's values scatter about the glass's.", "atoms_in_the_cell": {"Hf": 18, "O": 66, "Ti": 8, "Zr": 7}, "structure": {"method": "A learned potential's quench, last relaxed in r²SCAN+rVV10 by our DFT code.", "cubic_cell_side_angstrom": 10.506, "positions_angstrom": {"Hf": [[8.27, 7.33, 2.55], [7.14, 4.74, 9.71], [5.88, 8.82, 4.16], [10.01, 6.2, 10.43], [9.37, 9.7, 4.57], [5.26, 5.84, 2.49], [2.45, 7.7, 1.08], [10.44, 4.99, 5.31], [2.05, 4.69, 2.23], [3.35, 10.03, 9.31], [0.17, 2.12, 3.13], [8.45, 4.19, 2.16], [1.83, 7.21, 7.75], [6.92, 8.59, 10.46], [6.65, 5.9, 5.53], [3.55, 0.04, 5.97], [0.5, 10.09, 7.27], [6.48, 9.5, 7.61]], "O": [[8.67, 7.68, 0.5], [7.55, 2.86, 5.67], [10.01, 1.3, 7.71], [3.18, 6.49, 2.75], [6.32, 7.59, 1.91], [4.15, 4.07, 2.2], [2.79, 7.91, 9.5], [4.24, 6.52, 0.62], [9.46, 0.24, 10.3], [2.07, 8.82, 2.74], [3.74, 8.96, 4.57], [6.19, 2.02, 0.69], [1.45, 5.84, 0.68], [5.29, 10.04, 2.69], [0.17, 8.33, 8.23], [2.88, 3.37, 7.93], [9.93, 3.56, 6.72], [3.37, 5.74, 8.43], [3.46, 9.54, 0.81], [2.57, 9.25, 7.35], [0.4, 6.8, 6.21], [6.79, 7.64, 6.63], [2.72, 3.66, 0.32], [0.85, 5.76, 8.81], [5.13, 8.59, 9.02], [9.71, 3.82, 3.82], [5.98, 2.15, 3.54], [1.93, 3.12, 3.51], [4.65, 1.92, 5.74], [4.65, 0.29, 7.84], [5.37, 6.9, 4.29], [8.65, 2.1, 2.21], [7.3, 5.48, 3.46], [7.82, 8.15, 4.32], [5.65, 10.03, 5.73], [2.98, 6.65, 6.07], [4.01, 1.42, 9.91], [6.34, 6.6, 9.69], [1.68, 4.07, 5.96], [0.56, 8.23, 0.46], [7.86, 9.68, 1.57], [5.32, 3.68, 9.61], [7.5, 0.21, 4.18], [1.07, 5.85, 3.8], [7.13, 0.95, 7.23], [8.71, 6.03, 8.78], [0.52, 0.51, 1.74], [5.67, 5.06, 7.03], [0.74, 3.15, 9.06], [8.92, 4.4, 0.15], [9.56, 5.89, 2.02], [4.49, 4.47, 4.67], [8.61, 5.82, 5.91], [6.55, 10.47, 9.68], [0.86, 9.21, 5.31], [9.07, 9.42, 6.52], [7.65, 3.02, 8.64], [2.94, 0.79, 4.15], [7.91, 8.61, 8.71], [9.85, 8.67, 2.87], [0.45, 3.21, 1.38], [1.86, 1.14, 6.61], [3.73, 1.53, 1.98], [6.65, 4.79, 1.21], [10.08, 1.02, 4.65], [1.51, 0.32, 9.29]], "Ti": [[6.48, 1.47, 5.27], [3.42, 10.2, 2.66], [1.14, 2.73, 7.21], [4.38, 2.73, 0.66], [9.93, 9.52, 1.09], [4.55, 6.82, 9.41], [8.56, 2.38, 7.19], [2.12, 4.42, 9.32]], "Zr": [[3.96, 2.62, 3.83], [0.34, 1.62, 10.41], [1.98, 7.6, 4.47], [5.91, 1.72, 8.98], [3.73, 4.73, 6.5], [7.01, 0.94, 2.16], [8.96, 7.38, 7.31]]}}, "density": {"method": "The volume that VASP's r²SCAN+rVV10 gave after the learned potential's quench.", "known_error": "It was 4% from the measured density (root mean square) in 45 oxide glasses and dense films.", "g_per_cm3": 7.58}, "thermal_conductivity": {"method": "Calculated by the harmonic theory of Allen and Feldman, in r²SCAN+rVV10 without spin, by our plane-wave PAW DFT code. That relaxed the cell's atoms again at its volume, to 0.003 eV/Å, and found its force constants by perturbation theory, at 500 eV and Γ. They were interpolated to 4×4×4 wavevectors, with the long-ranged forces of the Born charges. A mode's diffusivity sums its couplings to the others by the heat flux, and we gave that sum's delta function a Gaussian's standard deviation of 1.2 meV, which is four spacings of the lower half of the modes. The modes have Bose–Einstein statistics, and the structure is frozen at every temperature. Anharmonicity, the long free paths of sound waves, any electrons' heat and a film's interfaces are left out.", "known_error": "It usually reads low, and it failed its check on films. For about 55 bulk oxide glasses at room temperature, it gave a median 0.8 of the measured value, and 0.65 to 1.1 for eight in ten. About a quarter of those were measured as diffusivities, which we multiplied by our own heat capacities. For 19 oxide and nitride films the median was 0.8 too, but that range was 0.5 to 1.6, and it predicted the changes between one laboratory's films no better than assuming none. In–Zn and In–Ga–Zn oxides read 0.45 to 0.75, and no oxide of Hf or Zr could be checked. Other temperatures are nearly unchecked, and the cold values can be much lower still, as Si₃N₄'s was at 100 K.", "cautions": ["Some of these results are doubtful; see the notes after them."], "at_300_k_w_per_m_k": 0.919, "along_x_y_and_z_at_300_k_w_per_m_k": [0.892, 0.933, 0.934], "by_temperature_w_per_m_k": {"100 K": 0.412, "150 K": 0.596, "200 K": 0.739, "250 K": 0.844, "300 K": 0.919, "400 K": 1.01, "500 K": 1.07, "600 K": 1.1}, "notes_on_the_results": {"cautions": ["In this cell, some interpolated modes away from Γ are imaginary, and are left out."]}}, "dielectric_response": {"method": "Perturbation theory in r²SCAN+rVV10 by our DFT code, on a shifted 2×2×2 mesh, with the ions' part from the harmonic modes at Γ. One soft mode can dominate that part in a cell.", "known_error": "These weren't themselves checked against measurements. In 356 oxide cells both constants were a median 2% above those of a method in VASP, whose static constant erred by about 25% against measured oxides. That one was 1.6 to 1.8 times too high for five of nine films with much La or Zr, and only 0.4 to 0.6 of the four highest measured constants, those of Nb₂O₅, SrTa₂O₆, LaLuO₃ and a bismuth borate.", "electronic_dielectric_constant": 4.83, "static_dielectric_constant": 23.4, "mean_born_charges_e": {"Hf": 5.1, "O": -2.53, "Ti": 4.84, "Zr": 5.2}}, "run_times": ["r²SCAN+rVV10 relaxation, perturbation theory with a field and Allen–Feldman sums in our DFT code (99 atoms): 756 s on 16 vCPUs (AMD EPYC)."]}